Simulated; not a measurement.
{"material": "bilayer Hf₃Te₂", "family": "van der Waals bilayers", "design": {"layer": "Hf3Te2"}, "joint": "bilayer Hf₃Te₂", "method": "Two layers in vacuum, at 0 K, with their atoms and lattice relaxed in r²SCAN+rVV10 (PAW, 500 eV, and 700 eV for the lattice). They are also pressed up to 1.2 Å closer and relaxed again, and the lower minimum is kept. Stiffnesses are those between the layers' centres of mass, with each plane of atoms free to move as a whole, and that for shear is the mean of two directions. The parted layers keep the joint's lattice. Where a crystal has two unlike gaps that alternate, only one is calculated. Band gaps are found on a k-mesh, where any spin–orbit shift is r²SCAN's, and any shift to HSE06 is interpolated from a mesh that may be coarser. Energies and forces have no spin–orbit coupling or dipole correction. No other stacking, magnetic order or charge-density wave is sought.", "check_against_measurements": {"summary": "Against the shear modes of few-layer graphene, hBN and 18 stacks of chalcogenides, measured by Raman scattering or pump and probe, the mean shear stiffness was 38% off in a change between two of them, and it met the check's bar only without Bi₂Te₃ (Zhao et al., 2014), which had been set aside beforehand. It was too low in every case, and by 26 to 62% in the tellurides, among them MnBi₂Te₄ (Bartram et al., 2022), the only magnet or ternary, and one crystal's softer direction was threefold off (Froehlicher et al., 2017). Against breathing modes the normal stiffness was too low in 17 of 20 crystals, and most of its error is from Bi₂Te₃ and MnBi₂Te₄, whose measurements others contradict. The gap was 0.15 Å wider on average than 26 bulk crystals' (Crystallography Open Database), or 0.08 Å without the four whose outermost atoms are pnictogens. The work of separation missed its bar, and at 0.19 J/m² off in a change did no better than predicting none.", "properties": {"shear stiffness": {"bar": "met", "least_change_taken_as_resolved": "40%"}, "normal stiffness": {"bar": "missed, with an error in a change of 76% on all 20 crystals, against a bar of 28%, and 104% for predicting no change", "least_change_taken_as_resolved": "80%"}, "gap between the layers": {"bar": "missed, with an error in a change of 0.33 Å, against a bar of 0.15, and 0.64 for predicting no change", "least_change_taken_as_resolved": "0.35 Å"}}, "failed": {"work of separation": "an error in a change of 0.19 J/m², against a bar of 0.10 and 0.19 for predicting no change"}}, "start": "The layers began as they lie in a library's structure of the crystal, which a learned potential had relaxed. Their gap began at 3.28 Å. Once relaxed, they were pressed 1.2 Å closer and relaxed again, which led to the same energy, within 0.002 J/m².", "spins": "The calculation has no spin polarisation.", "k_mesh": [15, 15], "values": {"normal_stiffness_GPa_per_nm": 59.7, "breathing_mode_per_cm": 18.6, "breathing_mode_share_of_rigid_motion": 1.0, "shear_stiffness_GPa_per_nm": 26.3, "shear_modes_per_cm": [12.4, 12.4], "gap_between_outermost_nuclei_angstrom": 3.085, "nearest_atoms": "Te–Te", "nearest_distance_angstrom": 4.04, "work_of_separation_J_per_m2": 0.451, "rigid_pull_angstrom_and_J_per_m2": [[-0.3645, 0.0598], [-0.1845, 0.0133], [-0.0045, 0.0], [0.1755, 0.0091], [0.3555, 0.0325], [0.5355, 0.0639], [0.7155, 0.099], [0.8955, 0.1347], [1.0755, 0.169]], "one_layer_as_it_lies_in_the_joint": {"method": "r²SCAN+rVV10 without spin–orbit coupling", "band_gap_eV": 0}, "bilayer": {"method": "r²SCAN+rVV10 without spin–orbit coupling", "band_gap_eV": 0}}, "structure_before_relaxing": {"lattice_angstrom": [[3.6837, 0.0, 0.0], [0.0, 3.6837, 0.0], [0.0, 0.0, 30.24]], "symbols": ["Hf", "Hf", "Te", "Hf", "Te", "Hf", "Hf", "Te", "Hf", "Te"], "positions_angstrom": [[0.0, 0.0, 8.711], [1.842, 1.842, 10.441], [1.842, 1.842, 7.4], [0.0, 0.0, 12.17], [1.842, 1.842, 13.482], [1.842, 1.842, 18.07], [0.0, 0.0, 19.799], [0.0, 0.0, 16.758], [1.842, 1.842, 21.529], [0.0, 0.0, 22.84]], "layer": [0, 0, 0, 0, 0, 1, 1, 1, 1, 1]}, "structure": {"lattice_angstrom": [[3.6831, 0.0, 0.0], [0.0, 3.6831, 0.0], [0.0, 0.0, 30.24]], "symbols": ["Hf", "Hf", "Te", "Hf", "Te", "Hf", "Hf", "Te", "Hf", "Te"], "positions_angstrom": [[0.0, 0.0, 8.86], [1.842, 1.842, 10.555], [1.842, 1.842, 7.531], [0.0, 0.0, 12.267], [1.842, 1.842, 13.58], [1.842, 1.842, 17.978], [0.0, 0.0, 19.69], [0.0, 0.0, 16.665], [1.842, 1.842, 21.384], [0.0, 0.0, 22.713]], "layer": [0, 0, 0, 0, 0, 1, 1, 1, 1, 1]}, "run_times": ["r²SCAN+rVV10 relaxation of the lattice in the DFT code, 2 runs (10 atoms): 54 to 307 s each on 16 vCPUs (AMD EPYC, Intel Xeon).", "r²SCAN+rVV10 relaxation (10 atoms): 34 s on 16 vCPUs (Intel Xeon).", "r²SCAN+rVV10 relaxation, 2 runs (5 atoms): 72 to 73 s each on 4 vCPUs (Intel Xeon).", "r²SCAN+rVV10 single points, 6 runs (10 atoms): 123 to 557 s each on 16 vCPUs (AMD EPYC, Intel Xeon).", "r²SCAN+rVV10 band edges, 2 runs (5 to 10 atoms): 11 to 19 s each on 16 vCPUs (AMD EPYC)."]}